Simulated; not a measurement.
{"title": "On fluorinated wurtzite ZnO(10-10), with 11.9 F per nm², SiFCl₃ hands one Cl to one Zn atom, and leaves with one of the surface's halogen atoms", "sort": "barrier of a ligand exchange", "process": "A model of a step in thermal atomic layer etching. Materials and reagents are varied systematically, so this pair needn't be a known or workable etch.", "equation": "F* + SiFCl₃ → Cl* + SiF₂Cl₂", "notation": "A star marks what is bound to the surface. Each gas is the one written molecule, though some would condense or form dimers, as those of Al and Ga do strongly.", "surface": "fluorinated wurtzite ZnO(10-10), with 11.9 F per nm². The reacting atom is one of the top Zn atoms, chosen for its bonds to F. It starts with 4 F and 1 O as neighbours, of which no F is terminal. Only paths that hand the ligand to that atom were searched.", "series": [{"series": "On fluorides and fluorinated surfaces, SiFCl₃ hands one Cl to a metal atom, and leaves with one of the surface's halogen atoms", "what_changes": "the surface", "here": "fluorinated wurtzite ZnO(10-10), with 11.9 F per nm²"}, {"series": "On fluorinated wurtzite ZnO(10-10), with 11.9 F per nm², a reagent hands one Cl to one Zn atom, and leaves with one of the surface's halogen atoms", "what_changes": "the reagent", "here": "SiFCl₃"}, {"series": "On fluorinated wurtzite ZnO(10-10), with 11.9 F per nm², a compound of Si hands one Cl to one Zn atom, and leaves with one of the surface's halogen atoms", "what_changes": "the ligands that stay", "here": "SiFCl₃"}], "method": {"slab": "The slab was cut from the bulk crystal, with 4 bilayers, of which the lowest 2 are held. Some of the top layer's O were each exchanged for two F, at places that were sought with the learned potential PET-MAD and ranked in r²SCAN+rVV10. That layer is an oxyfluoride, with about a quarter of the F below the surface. Its back has the same ending, which is held too. For this record DFT relaxed all but the 72 held atoms of the slab's 144 (Zn₆₄O₄₈F₃₂), in a periodic cell of 12.23 by 12.23 Å at 116° (1.34 nm²) that is 30 Å high.", "dft": "Plane-wave PAW DFT, with a cutoff of 570 eV (around which the plane waves fade out), the Γ point alone, Gaussian smearing of 0.02 eV and a dipole correction. Each gas is one molecule in a box, at the same cutoff. Structures were converged on r²SCAN+rVV10's own forces, to 0.03 eV/Å unless a doubt says otherwise, by our optimiser, in which a learned potential only chooses the next point. Each energy is then a single point with a search for lower electronic states, magnetic ones included. The values in HSE06-D3(BJ), rev-vdW-DF2, RPBE and ωB97M-V are such single points on r²SCAN+rVV10's structures, and not those methods' own minima or saddles. RPBE has no dispersion term, so can put a state that dispersion binds, as it does a large adsorbed molecule, far too high.", "search": "Paths were searched with the potential PET-MAD (PET-MAD-S 1.6, learned from r²SCAN without spin), with D3(BJ) added. From 48 choices of reacting atoms it relaxed 224 poses with the bonds half made, tried to climb from 40 of them to saddles, and drove the bonds from 20 other starts, and found 25 paths, repeats included. The choices were of these sorts: Si goes to a bridging F of the same Zn atom; Si goes to a bridging F that isn't bonded to that Zn atom. 5 of the lowest paths were then tried in DFT. The record gives one that runs downhill from the gas if there is one, and otherwise the lowest, preferring those without side reactions. Each saddle has a negative curvature in DFT, and was followed down on both sides. A lower path, or another reaction altogether, may exist. Where a path's products lie above its saddle, it was ranked mostly by their energy in the potential. The chosen path began with the reagent's centre already on the anion, so DFT also sought the way there, by drawing that bond apart. The potential also searched for deeper bound states, from about 30 starts in which the ligand had already passed. In r²SCAN+rVV10, none had a rise to the products over 0.1 eV above the path's largest.", "zero_point_terms": "They are harmonic, from the vibrations of 12 atoms at and around the reacting bonds, with all the others held.", "warnings": "The optimiser's points go through the program's interface for dynamics, which can warn of a trajectory's energy whenever the search jumps to an unrelated structure. A real change of electronic state at a given structure shows against its single point, and is then listed as a doubt."}, "known_errors": ["This sort missed our check against the temperatures at which chlorosilanes begin to exchange Cl for F on fluoride powders, which tests only an order. Over 14 cases, the path's highest point over the free reagent in r²SCAN+rVV10 put 16 of 22 like pairs (73%) in the measured order, where the mark was 75% and chance gives 50%. No other reagent or sort of surface was tested. Si(CH₃)₄, which doesn't react, lay above SiCl₄ on 5 of the 5 fluorides that have both values, where the mark was 5 of 6. No single step's measured barrier was found.", "A search with twice the effort and another seed led DFT to a highest saddle or a product over 0.1 eV lower in 8 of 28 repeated cases (by up to 1.19 eV), and to another sort of outcome in 3. On bare oxides alone, it found a lower one in 4 of 7. A finer k-mesh changed 14 cases' energies by 0.003 eV on average (0.4% of their mean size), and by at most 0.01.", "Molecules and crystals passed our check of the changes between like cases, against measured or tabulated enthalpies, which include the vibrations that these energies lack. r²SCAN+rVV10's mean errors, with their shares of the enthalpies' mean size, were 0.17 eV (5%) for 19 sublimations of halides, 0.10 eV (9%) for 13 gaseous dimers and adducts, 0.31 eV (33%) for 9 gas reactions that each exchange two to four F for Cl (half of it from InF₃ alone) and 0.33 eV (35%) for 4 reactions that form gaseous acetylacetonates. In the first two groups its values mostly lie above the enthalpies. On r²SCAN+rVV10's structures the four shares were 4, 8, 50 and 52% in HSE06-D3(BJ); 11, 10, 39 and 46% in rev-vdW-DF2; 43, 42, 41 and 53% in RPBE; 4, 5, 35 and 24% in ωB97M-V.", "Energies are electronic ones, extrapolated to no smearing, with no zero-point, thermal or entropy terms and no spin–orbit coupling. They hold for this slab and coverage, and the slab's size wasn't varied for this case."], "reacting_bonds": {"site_and_mechanism": "Si goes to a bridging F of the same Zn atom", "bonds_to_form": ["Cl149–Zn131", "Si145–F144"], "bonds_to_break": ["Si145–Cl149"], "bonds_free_to_break_or_stay": ["F144–Zn131"]}, "outcome": "One saddle was found on the path. The step's largest rise is from the path's end to the products apart.", "values": [{"quantity": "barrier", "definition": "The energy of the saddle less that of the adsorbed complex. The path itself starts 0.33 eV above the latter, and no barrier between those two was calculated.", "eV": {"r²SCAN+rVV10": 0.46, "HSE06-D3(BJ)": 0.5, "rev-vdW-DF2": 0.51, "RPBE": 0.78, "ωB97M-V": 0.44}, "agreement": "The slab's 4 methods with dispersion span 0.07 eV, or 15% of r²SCAN+rVV10's value.", "zero_point_term_to_add_eV": {"r²SCAN+rVV10": 0.0}}, {"quantity": "saddle's energy from the gas", "definition": "The energy of the saddle less that of the reactants apart. It's negative where the saddle lies below the gas's level.", "eV": {"r²SCAN+rVV10": -0.09, "HSE06-D3(BJ)": -0.05, "rev-vdW-DF2": 0.13, "RPBE": 1.12, "ωB97M-V": -0.08}, "agreement": "The slab's 4 methods with dispersion disagree on the sign, and span 0.22 eV. RPBE, without dispersion, has the opposite sign to r²SCAN+rVV10.", "zero_point_term_to_add_eV": {"r²SCAN+rVV10": 0.01}}, {"quantity": "reverse barrier", "definition": "The energy of the saddle less that of the path's end.", "eV": {"r²SCAN+rVV10": 1.53, "HSE06-D3(BJ)": 1.54, "rev-vdW-DF2": 1.47, "RPBE": 1.59, "ωB97M-V": 1.49}, "agreement": "The slab's 4 methods with dispersion span 0.07 eV, or 5% of r²SCAN+rVV10's value.", "zero_point_term_to_add_eV": {"r²SCAN+rVV10": -0.02}}, {"quantity": "largest rise", "definition": "Each method's own largest rise from one state to a later one, between the reactants and the products, among the states that it calculated. In r²SCAN+rVV10 it's from the path's end to the products apart.", "eV": {"r²SCAN+rVV10": 0.53, "HSE06-D3(BJ)": 0.5, "rev-vdW-DF2": 0.51, "RPBE": 1.12, "ωB97M-V": 0.5}, "agreement": "The slab's 4 methods with dispersion span 0.03 eV, or 6% of r²SCAN+rVV10's value.", "zero_point_term_to_add_eV": {"r²SCAN+rVV10": -0.02}}, {"quantity": "adsorption energy", "definition": "The energy of the adsorbed complex less that of the reactants apart. It's negative where the gas binds, before it reacts. Only places near the reacting sites were searched.", "eV": {"r²SCAN+rVV10": -0.55, "HSE06-D3(BJ)": -0.55, "rev-vdW-DF2": -0.38, "RPBE": 0.34, "ωB97M-V": -0.52}, "agreement": "The slab's 4 methods with dispersion agree on the sign, and span 0.17 eV, or 31% of r²SCAN+rVV10's value. RPBE, without dispersion, has the opposite sign to r²SCAN+rVV10.", "zero_point_term_to_add_eV": {"r²SCAN+rVV10": 0.01}}, {"quantity": "reaction energy", "definition": "The energy of the products apart less that of the reactants apart. It's negative where the step releases energy. The surface after was relaxed from this path's end, and may not be in its lowest form.", "eV": {"r²SCAN+rVV10": -1.09, "HSE06-D3(BJ)": -1.1, "rev-vdW-DF2": -1.02, "RPBE": -0.88, "ωB97M-V": -1.07}, "agreement": "The slab's 4 methods with dispersion agree on the sign, and span 0.08 eV, or 7% of r²SCAN+rVV10's value. RPBE, without dispersion, has the same sign as r²SCAN+rVV10.", "zero_point_term_to_add_eV": {"r²SCAN+rVV10": 0.01}}, {"quantity": "reaction energy before anything leaves", "definition": "The energy of the path's end less that of the reactants apart.", "eV": {"r²SCAN+rVV10": -1.62, "HSE06-D3(BJ)": -1.59, "rev-vdW-DF2": -1.34, "RPBE": -0.47, "ωB97M-V": -1.57}, "agreement": "The slab's 4 methods with dispersion agree on the sign, and span 0.28 eV, or 17% of r²SCAN+rVV10's value. RPBE, without dispersion, has the same sign as r²SCAN+rVV10.", "zero_point_term_to_add_eV": {"r²SCAN+rVV10": 0.03}}, {"quantity": "desorption energy of what leaves", "definition": "The energy of the products apart less that of the path's end. It includes the surface's relaxation afterwards, and no barrier to it was searched for.", "eV": {"r²SCAN+rVV10": 0.53, "HSE06-D3(BJ)": 0.48, "rev-vdW-DF2": 0.32, "RPBE": -0.41, "ωB97M-V": 0.5}, "agreement": "The slab's 4 methods with dispersion agree on the sign, and span 0.21 eV, or 40% of r²SCAN+rVV10's value. RPBE, without dispersion, has the opposite sign to r²SCAN+rVV10.", "zero_point_term_to_add_eV": {"r²SCAN+rVV10": -0.02}}], "rate_constants": {"about": "log₁₀ of rates in s⁻¹ over one saddle at one site, by harmonic transition-state theory. Each takes its method's energies, and r²SCAN+rVV10's quantum vibrations of the atoms that the zero-point terms cover, with those under 50 cm⁻¹ raised to that. The spread is that of the methods with dispersion. It isn't the whole error, since tunnelling, other paths, anharmonic motion and the other atoms' entropy are left out. None is given where a barrier is too low for the theory, or from a molecule that the method binds by under 3kT. They haven't been checked against measurements, and aren't rates of growth or etching.", "tables": [{"of": "From the gas over the saddle. It's for a free site and an ideal gas at 1 Torr, and holds while adsorbed molecules mostly desorb again. None is given where they would mostly fill the site.", "rates": [{"celsius": 150, "log10_per_second": {"r²SCAN+rVV10": 1.0, "HSE06-D3(BJ)": 0.6, "rev-vdW-DF2": -1.6, "RPBE": -13.4, "ωB97M-V": 0.9}, "spread_in_decades": 2.6}, {"celsius": 250, "log10_per_second": {"r²SCAN+rVV10": 1.0, "HSE06-D3(BJ)": 0.6, "rev-vdW-DF2": -1.1, "RPBE": -10.6, "ωB97M-V": 0.9}, "spread_in_decades": 2.1}, {"celsius": 350, "log10_per_second": {"r²SCAN+rVV10": 1.0, "HSE06-D3(BJ)": 0.7, "rev-vdW-DF2": -0.8, "RPBE": -8.8, "ωB97M-V": 0.9}, "spread_in_decades": 1.8}]}, {"of": "From the adsorbed complex over the saddle. The molecule can desorb instead, so this doesn't rank gases by how readily they react.", "rates": [{"celsius": 150, "log10_per_second": {"r²SCAN+rVV10": 6.6, "HSE06-D3(BJ)": 6.2, "rev-vdW-DF2": 6.0, "RPBE": null, "ωB97M-V": 6.8}, "spread_in_decades": 0.8}, {"celsius": 250, "log10_per_second": {"r²SCAN+rVV10": 7.6, "HSE06-D3(BJ)": 7.3, "rev-vdW-DF2": 7.2, "RPBE": null, "ωB97M-V": 7.8}, "spread_in_decades": 0.6}, {"celsius": 350, "log10_per_second": {"r²SCAN+rVV10": 8.3, "HSE06-D3(BJ)": 8.0, "rev-vdW-DF2": 7.9, "RPBE": null, "ωB97M-V": 8.5}, "spread_in_decades": 0.6}]}, {"of": "Backwards from the path's end over the saddle. The molecule can desorb instead, so this doesn't rank gases by how readily they react.", "rates": [{"celsius": 150, "log10_per_second": {"r²SCAN+rVV10": -5.8, "HSE06-D3(BJ)": -5.9, "rev-vdW-DF2": -5.1, "RPBE": null, "ωB97M-V": -5.3}, "spread_in_decades": 0.8}, {"celsius": 250, "log10_per_second": {"r²SCAN+rVV10": -2.4, "HSE06-D3(BJ)": -2.4, "rev-vdW-DF2": -1.8, "RPBE": null, "ωB97M-V": -2.0}, "spread_in_decades": 0.6}, {"celsius": 350, "log10_per_second": {"r²SCAN+rVV10": 0.0, "HSE06-D3(BJ)": -0.1, "rev-vdW-DF2": 0.4, "RPBE": null, "ωB97M-V": 0.3}, "spread_in_decades": 0.5}]}]}, "notes": ["The bond Si145–F144 is already made at the path's start, so the reagent is chemically bound there. A rough scan in DFT found no higher saddle on the way into that adduct."], "states": {"about": "All of these are r²SCAN+rVV10's, unless a key names another method. An atom's number is its place in the cell, and a bonded neighbour is any atom within about 1.3 times the sum of the covalent radii, which at a saddle can be a mere contact. Energies count from the surface before the step, with any arriving gas far away. An imaginary wavenumber is from DFT's curvature along a direction that the optimiser's model gave, so its size is a lower limit. A slab's gap and edges are those of the whole thin slab at its k-points, surface states and underside included, so they aren't the material's own. Where a molecule has no bound empty level, its LUMO is a state of its box. The dipole is the whole cell's, and is positive where its positive end is on top.", "in_order": [{"state": "the surface before the step", "is": "a minimum", "lengths_Å": {"F144–Zn131": 1.94}, "bonded_neighbours_Å": {"Zn131": "F139 1.92, F144 1.94, F122 2.08, F107 2.23, O117 2.01", "F144": "Zn131 1.94, Zn133 1.94"}, "bader_charges_e": {"Zn131": 1.46, "F144": -0.74}, "gap_eV": {"r²SCAN+rVV10": 1.79, "HSE06-D3(BJ)": 3.08}, "band_edges_from_the_vacuum_eV": {"r²SCAN+rVV10": {"highest_filled": -7.93, "lowest_empty": -6.14}, "HSE06-D3(BJ)": {"highest_filled": -8.88, "lowest_empty": -5.8}}, "dipole_e_Å": -0.04}, {"state": "the arriving gas", "is": "a molecule of SiCl₃F", "lengths_Å": {"Si145–Cl149": 2.01}, "bonded_neighbours_Å": {"Si145": "F146 1.57, Cl147 2.01, Cl149 2.01, Cl148 2.01", "Cl149": "Si145 2.01"}, "bader_charges_e": {"Si145": 3.14, "Cl149": -0.76}, "homo_lumo_gap_eV": {"r²SCAN+rVV10": 7.46, "HSE06-D3(BJ)": 8.19}}, {"state": "the adsorbed complex", "is": "a minimum off the path, the lowest that was found with the gas whole, which may lie at another site", "energy_eV": -0.55, "lengths_Å": {"Si145–Cl149": 2.01, "F146–Zn131": 2.91, "F146–F124": 2.61}, "bonded_neighbours_Å": {"F124": "Zn112 1.97, Zn113 2.03, Zn129 2.06", "Zn131": "F139 1.92, F144 1.94, F122 2.09, F107 2.23, O117 2.01", "Si145": "F146 1.59, Cl149 2.01, Cl148 2.01, Cl147 2.02", "F146": "Si145 1.59", "Cl149": "Si145 2.01"}, "bader_charges_e": {"F124": -0.78, "Zn131": 1.46, "Si145": 3.14, "F146": -0.87, "Cl149": -0.75, "sum over the atoms from the gas": 0.02}, "gap_eV": {"r²SCAN+rVV10": 1.79, "HSE06-D3(BJ)": 3.07}, "dipole_e_Å": 0.15}, {"state": "the path's start", "is": "a minimum", "energy_eV": -0.22, "lengths_Å": {"Cl149–Zn131": 2.59, "Si145–F144": 1.8, "Si145–Cl149": 2.14, "F144–Zn131": 2.06}, "other_bonds_since_the_reactants": "Zn133–Cl148 formed, and Zn133–F144 parted"}, {"state": "the saddle", "is": "a saddle", "energy_eV": -0.09, "lengths_Å": {"Cl149–Zn131": 2.6, "Si145–F144": 1.76, "Si145–Cl149": 2.25, "F144–Zn131": 2.13}, "angles_deg": {"Si145–Cl149–Zn131": 86, "F144–Zn131–Cl149": 66, "Cl149–Si145–F144": 80, "Zn131–F144–Si145": 118}, "imaginary_wavenumber_per_cm": 55, "bonded_neighbours_Å": {"Zn131": "F139 1.92, F122 2.10, F144 2.13, F107 2.19, O117 1.99, Cl149 2.60", "F144": "Si145 1.76, Zn131 2.13", "Si145": "F146 1.60, F144 1.76, Cl147 2.04, Cl148 2.06, Cl149 2.25", "Cl149": "Si145 2.25, Zn131 2.60"}, "bader_charges_e": {"Zn131": 1.44, "F144": -0.87, "Si145": 3.17, "Cl149": -0.69}, "gap_eV": {"r²SCAN+rVV10": 1.8, "HSE06-D3(BJ)": 3.08}, "dipole_e_Å": -0.29, "other_bonds_since_the_reactants": "Zn133–F144 parted"}, {"state": "the path's end", "is": "a minimum", "energy_eV": -1.62, "lengths_Å": {"Cl149–Zn131": 2.3, "Si145–F144": 1.59, "Si145–Cl149": 3.8, "F144–Zn131": 3.67}, "bonded_neighbours_Å": {"Zn131": "F139 1.94, F122 2.06, F107 2.19, O117 2.02, Cl149 2.30", "F144": "Si145 1.59", "Si145": "F146 1.57, F144 1.59, Cl147 2.00, Cl148 2.01", "Cl149": "Zn133 2.28, Zn131 2.30"}, "bader_charges_e": {"Zn131": 1.39, "F144": -0.87, "Si145": 3.23, "Cl149": -0.58}, "gap_eV": {"r²SCAN+rVV10": 1.8, "HSE06-D3(BJ)": 3.07}, "dipole_e_Å": 0.12, "other_bonds_since_the_reactants": "Zn133–Cl149 formed, and Zn133–F144 parted"}, {"state": "the surface after the step", "is": "a minimum", "lengths_Å": {"Cl149–Zn131": 2.29}, "bonded_neighbours_Å": {"Zn131": "F139 1.94, F122 2.09, F107 2.19, O117 2.02, Cl149 2.29", "Cl149": "Zn133 2.28, Zn131 2.29"}, "bader_charges_e": {"Zn131": 1.39, "Cl149": -0.58}, "gap_eV": {"r²SCAN+rVV10": 1.79, "HSE06-D3(BJ)": 3.07}, "band_edges_from_the_vacuum_eV": {"r²SCAN+rVV10": {"highest_filled": -7.9, "lowest_empty": -6.11}, "HSE06-D3(BJ)": {"highest_filled": -8.85, "lowest_empty": -5.78}}, "dipole_e_Å": -0.02, "other_bonds_since_the_reactants": "Zn133–Cl149 formed"}, {"state": "the leaving gas", "is": "a molecule of SiCl₂F₂", "lengths_Å": {"Si145–F144": 1.57}, "bonded_neighbours_Å": {"F144": "Si145 1.57", "Si145": "F144 1.57, F146 1.57, Cl147 2.01, Cl148 2.01"}, "bader_charges_e": {"F144": -0.85, "Si145": 3.23}, "homo_lumo_gap_eV": {"r²SCAN+rVV10": 8.04, "HSE06-D3(BJ)": 8.62}}]}, "structures": {"about": "Positions in Å of the reacting groups and the atoms that hold them, with the vacuum along +z. The minima and saddles are r²SCAN+rVV10's. The slab is periodic in its plane, so two bonded atoms may be printed a cell apart.", "the path's start": "F107 -1.13 4.88 15.80; O117 0.67 7.17 16.43; F122 1.78 4.47 16.74; Zn131 0.07 5.54 17.41; Zn133 2.05 7.93 17.77; F139 -0.89 4.08 18.21; F144 1.43 5.93 18.90; Si145 0.73 6.49 20.47; F146 0.09 7.13 21.78; Cl147 1.10 4.64 21.24; Cl148 2.19 8.01 20.28; Cl149 -1.02 6.91 19.31", "the saddle": "F107 -1.10 4.84 15.82; O117 0.65 7.15 16.34; F122 1.78 4.48 16.65; Zn131 0.17 5.57 17.45; Zn133 1.98 8.02 17.62; F139 -0.89 4.19 18.25; F144 1.81 5.80 18.80; Si145 1.45 6.36 20.43; F146 0.83 6.99 21.76; Cl147 1.46 4.42 21.06; Cl148 3.17 7.50 20.37; Cl149 -0.21 7.38 19.29", "the path's end": "F107 -1.08 4.82 15.81; O117 0.63 7.14 16.27; F122 1.78 4.52 16.78; Zn131 0.15 5.58 17.45; Zn133 1.97 7.95 17.67; F139 -0.95 4.19 18.23; F144 3.02 4.05 19.15; Si145 3.48 4.51 20.60; F146 2.15 4.79 21.39; Cl147 4.46 3.04 21.54; Cl148 4.51 6.22 20.41; Cl149 0.79 6.84 19.27"}, "run_times": ["search for a molecule's low forms with the learned potential OrbMol-v2, 2 runs (5 atoms): 13 to 18 s each on 8 vCPUs (AMD EPYC).", "search for the step's paths with the learned potential PET-MAD and D3(BJ) (149 atoms): 5,273 s on 16 vCPUs (AMD EPYC).", "r²SCAN+rVV10 relaxation, with the learned potential PET-MAD choosing the steps, 12 runs (144 to 149 atoms): 44 to 156 s each on 16 vCPUs (AMD EPYC, Intel Xeon).", "r²SCAN+rVV10 single point, with a search for lower electronic states, 15 runs (144 to 149 atoms): 71 to 245 s each on 16 vCPUs (AMD EPYC, Intel Xeon, Intel Xeon 6975P-C).", "r²SCAN+rVV10 relaxation of a molecule in the DFT code, with the learned potential PET-MAD choosing the steps, 3 runs (5 atoms): 20 to 96 s each on 8 vCPUs (AMD EPYC, Intel Xeon).", "r²SCAN+rVV10 single point of a molecule in the DFT code, with a search for lower electronic states, 5 runs (5 atoms): 34 to 48 s each on 8 vCPUs (AMD EPYC, Intel Xeon).", "r²SCAN+rVV10 search for saddles and their ends in the DFT code, with the learned potential PET-MAD choosing the steps, 2 runs (149 atoms): 450 to 2,266 s each on 16 vCPUs (Intel Xeon).", "rev-vdW-DF2 single point of a molecule in the DFT code, with a search for lower electronic states, 4 runs (5 atoms): 18 to 35 s each on 8 vCPUs (AMD EPYC, Intel Xeon).", "RPBE single point of a molecule in the DFT code, with a search for lower electronic states, 4 runs (5 atoms): 12 to 45 s each on 8 vCPUs (AMD EPYC, Intel Xeon).", "HSE06-D3(BJ) single point of a molecule in the DFT code, with a search for lower electronic states, 4 runs (5 atoms): 27 to 98 s each on 8 vCPUs (AMD EPYC, Intel Xeon).", "ωB97M-V single point of a molecule in the DFT code, with a search for lower electronic states, 4 runs (5 atoms): 73 to 277 s each on 8 vCPUs (AMD EPYC, Intel Xeon).", "rev-vdW-DF2 single point, with a search for lower electronic states, 3 runs (144 atoms): 48 to 76 s each on 16 vCPUs (AMD EPYC).", "RPBE single point, with a search for lower electronic states, 3 runs (144 atoms): 33 to 54 s each on 16 vCPUs (AMD EPYC).", "HSE06-D3(BJ) single point, with a search for lower electronic states, 2 runs (144 atoms): 15 to 17 s each on one H100.", "ωB97M-V single point, with a search for lower electronic states (144 atoms): 29 s on one H100.", "rev-vdW-DF2 single points on 4 structures in the DFT code, with a search for lower electronic states (149 atoms): 1,035 s on 16 vCPUs (Intel Xeon).", "RPBE single points on 4 structures in the DFT code, with a search for lower electronic states (149 atoms): 422 s on 16 vCPUs (Intel Xeon).", "HSE06-D3(BJ) single points on 4 structures in the DFT code, with a search for lower electronic states (149 atoms): 73 s on one H100.", "ωB97M-V single points on 4 structures in the DFT code, with a search for lower electronic states (149 atoms): 126 s on one H100.", "r²SCAN+rVV10 force constants by finite differences in the DFT code, 5 runs (144 to 149 atoms): 546 to 1,601 s each on 16 vCPUs (AMD EPYC, Intel Xeon, Intel Xeon 6975P-C).", "r²SCAN+rVV10 force constants by finite differences in the DFT code, 2 runs (5 atoms): 89 to 93 s each on 8 vCPUs (AMD EPYC).", "search for bound states with the learned potential PET-MAD and D3(BJ) (149 atoms): 327 s on 16 vCPUs (Intel Xeon).", "HSE06-D3(BJ) single point, with a search for lower electronic states (144 atoms): 15 s on one H200.", "ωB97M-V single point, with a search for lower electronic states, 2 runs (144 atoms): 29 to 31 s each on one H200.", "search for low forms with the learned potential PET-MAD and D3(BJ) (144 atoms): 975 s on 16 vCPUs (AMD EPYC).", "r²SCAN+rVV10 relaxation of a molecule in the DFT code, with the learned potential OrbMol-v2 choosing the steps, 2 runs (5 atoms): 16 to 32 s each on 16 vCPUs (AMD EPYC)."]}